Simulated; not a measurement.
{"series": "Cr adatoms at steps of Ru", "what_changes": "the step", "about": "These values are gathered from the members' own records, and the series may have further members that aren't given here. A pair of members is compared in the methods that have both. The methods disagree on it if two put it in opposite orders, each by more than any stated margin, and it's otherwise too close to tell if one is within that margin. Signs are counted likewise. A percentage is null where the mean size is within the margin. Agreement between methods doesn't show that they're right.", "quantities": [{"quantity": "barrier for hopping along the step's foot, in eV", "methods_and_checks": ["Plane-wave PAW in the DFT code. Sites and paths were searched on a learned potential that was corrected to each member's first method, and were converged in every semilocal one, while any hybrid's values are single points. The steps lie only four to six rows apart, and wider terraces weren't tried. That, the slab's thinness and its k-mesh can each move a small value by a large part of itself. A barrier for hopping is the highest saddle on the lowest route that was found from the adatom's lowest site to a copy of it, less that site's energy. Against 5 measured barriers along steps, r²SCAN+rVV10's median error is 35% (0.27 eV), and against 10 measured Ehrlich–Schwoebel barriers it is 0.15 eV (120% of their mean size), with 0.68 eV the worst. PBEsol's are 39% and 136%, and RPBE's 30% and 98%. Always guessing the median measured value would err by 18% and 0.05 eV (44%), so both miss our marks. It was noticed afterwards that one measured descent probably counts from a trap at the step's brink. Counted so, r²SCAN+rVV10's median error falls to 0.10 eV (85%), which still misses. Real steps have kinks, at which descent can be easier."], "members": [{"member": "a B step (with a triangular microfacet) of Ru(0001)", "note": "Its own record lists a doubt.", "PBEsol": 0.231, "r²SCAN+rVV10": 0.228, "RPBE": 0.194}, {"member": "an A step (with a square microfacet) of Ru(0001)", "note": "Its own record lists a doubt.", "PBEsol": 0.71, "r²SCAN+rVV10": 0.495}]}, {"quantity": "energy at the step's foot, from the terrace, in eV", "methods_and_checks": ["Plane-wave PAW in the DFT code. Sites and paths were searched on a learned potential that was corrected to each member's first method, and were converged in every semilocal one, while any hybrid's values are single points. The steps lie only four to six rows apart, and wider terraces weren't tried. That, the slab's thinness and its k-mesh can each move a small value by a large part of itself. It is negative where the step's foot binds the adatom more strongly than the terrace does. It wasn't checked against measurements."], "members": [{"member": "a B step (with a triangular microfacet) of Ru(0001)", "note": "Its own record lists a doubt."}, {"member": "an A step (with a square microfacet) of Ru(0001)", "note": "Its own record lists a doubt.", "r²SCAN+rVV10": -0.951, "RPBE": -0.877}]}, {"quantity": "adsorption energy at the step's foot, in eV", "methods_and_checks": ["Plane-wave PAW in the DFT code. Sites and paths were searched on a learned potential that was corrected to each member's first method, and were converged in every semilocal one, while any hybrid's values are single points. The steps lie only four to six rows apart, and wider terraces weren't tried. That, the slab's thinness and its k-mesh can each move a small value by a large part of itself. An adsorption energy is from the clean slab and the free atom, and is negative where the atom binds. Against 26 measured adsorption energies of metal atoms, nearly all on metals, r²SCAN+rVV10's median error is 26% (0.53 eV; always guessing the measured median gives 15%), and it binds too strongly in 21. That misses our mark of 10%."], "members": [{"member": "a B step (with a triangular microfacet) of Ru(0001)", "note": "Its own record lists a doubt.", "PBEsol": -4.137, "r²SCAN+rVV10": -3.637, "RPBE": -3.148}, {"member": "an A step (with a square microfacet) of Ru(0001)", "note": "Its own record lists a doubt.", "PBEsol": -4.607, "r²SCAN+rVV10": -4.039, "RPBE": -3.554}], "agreement": {"margin": 0.02, "all methods": {"on_each_member's_sign": {"agree": 2, "disagree": 0}, "on_each_pair's_order": {"agree": 1, "disagree": 0}}, "r²SCAN+rVV10 against PBEsol": {"on_each_member's_sign": {"agree": 2, "disagree": 0}, "on_each_pair's_order": {"agree": 1, "disagree": 0}, "mean_difference": 0.534, "mean_absolute_difference_as_percent_of_the_mean_size": 12.2, "mean_absolute_difference_in_changes_between_members_as_percent_of_their_mean_size": 14.5}, "RPBE against PBEsol": {"on_each_member's_sign": {"agree": 2, "disagree": 0}, "on_each_pair's_order": {"agree": 1, "disagree": 0}, "mean_difference": 1.02, "mean_absolute_difference_as_percent_of_the_mean_size": 23.4, "mean_absolute_difference_in_changes_between_members_as_percent_of_their_mean_size": 13.6}}}]}